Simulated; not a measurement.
{"series": "Pt in conducting nitrides, on a metal's site", "what_changes": "the host", "about": "These values are gathered from the members' own records, and the series may have further members that aren't given here. A pair of members is compared in the methods that have both. The methods disagree on it if two put it in opposite orders, each by more than any stated margin, and it's otherwise too close to tell if one is within that margin. Signs are counted likewise. A percentage is null where the mean size is within the margin. Agreement between methods doesn't show that they're right.", "quantities": [{"quantity": "the solution energy from the guest's element, with the replaced atom going to its own pure element, in eV", "methods_and_checks": ["Calculated in the DFT code at 0 K, at r²SCAN's structures, which began from a learned potential's search. The other methods are single points. These solution energies haven't been checked against measurements."], "members": [{"member": "TiN (Ti site)", "r²SCAN": 7.5, "PBEsol": 7.6, "RPBE": 6.99, "optB86b-vdW": 7.48}, {"member": "Ti₂AlN (Al site)", "r²SCAN": -0.73, "PBEsol": -0.7, "RPBE": -0.72, "optB86b-vdW": -0.69}, {"member": "Ti₂AlN (Ti site)", "r²SCAN": 1.88, "PBEsol": 2.11, "RPBE": 1.73, "optB86b-vdW": 1.96}, {"member": "Ti₂N (Ti site)", "r²SCAN": 2.84, "PBEsol": 2.84, "RPBE": 2.63, "optB86b-vdW": 2.75}, {"member": "ordered TiAlN₂ (Al site)", "r²SCAN": 5.84, "PBEsol": 5.9, "RPBE": 5.32, "optB86b-vdW": 5.82}, {"member": "ordered TiAlN₂ (Ti site)", "r²SCAN": 6.89, "PBEsol": 6.79, "RPBE": 6.38, "optB86b-vdW": 6.76}, {"member": "ordered Ti₂CN (Ti site)", "r²SCAN": 6.68, "PBEsol": 6.47, "RPBE": 6.27, "optB86b-vdW": 6.5}, {"member": "V₂N (V site)", "r²SCAN": 3.21, "PBEsol": 3.2, "RPBE": 2.98, "optB86b-vdW": 3.11}, {"member": "hexagonal VN (V site)", "r²SCAN": 6.39, "PBEsol": 6.08, "RPBE": 5.84, "optB86b-vdW": 6.1}, {"member": "ZrN (Zr site)", "r²SCAN": 5.21, "PBEsol": 5.76, "RPBE": 5.04, "optB86b-vdW": 5.55}, {"member": "Nb₂N (Nb site)", "r²SCAN": 2.4, "PBEsol": 2.52, "RPBE": 2.26, "optB86b-vdW": 2.39}, {"member": "Nb₄N₃ (Nb site)", "r²SCAN": 2.83, "PBEsol": 3.3, "RPBE": 2.71, "optB86b-vdW": 3.03}, {"member": "hexagonal NbN (Nb site)", "r²SCAN": 4.78, "PBEsol": 4.55, "RPBE": 4.32, "optB86b-vdW": 4.56}, {"member": "orthorhombic MoN (Mo site)", "note": "Its own record lists a doubt.", "r²SCAN": 4.01, "PBEsol": 3.93, "RPBE": 3.7, "optB86b-vdW": 3.9}, {"member": "tetragonal Mo₂N (Mo site)", "note": "Its own record lists a doubt.", "r²SCAN": 1.0, "PBEsol": 1.31, "RPBE": 0.93, "optB86b-vdW": 1.15}, {"member": "HfN (Hf site)", "r²SCAN": 4.62, "PBEsol": 5.26, "RPBE": 4.37, "optB86b-vdW": 5.0}, {"member": "Ta₂N (Ta site)", "r²SCAN": 2.45, "PBEsol": 2.54, "RPBE": 2.25, "optB86b-vdW": 2.41}, {"member": "Ta₄N₅ (Ta site)", "r²SCAN": 5.17, "PBEsol": 5.8, "RPBE": 4.98, "optB86b-vdW": 5.54}, {"member": "Ta₅N₆ (Ta site)", "note": "Its own record lists a doubt.", "r²SCAN": 4.39, "PBEsol": 5.13, "RPBE": 4.17, "optB86b-vdW": 4.82}, {"member": "ordered Ta₄N₃ (Ta site)", "note": "Its own record lists a doubt.", "r²SCAN": 2.14, "PBEsol": 2.63, "RPBE": 1.99, "optB86b-vdW": 2.36}, {"member": "ordered TiTaN₂ (Ta site)", "r²SCAN": 4.24, "PBEsol": 5.08, "RPBE": 4.19, "optB86b-vdW": 4.79}, {"member": "ordered TiTaN₂ (Ti site)", "r²SCAN": 5.91, "PBEsol": 6.43, "RPBE": 5.66, "optB86b-vdW": 6.23}, {"member": "ε-TaN (Ta site)", "note": "Its own record lists a doubt.", "r²SCAN": 4.27, "PBEsol": 4.05, "RPBE": 3.81, "optB86b-vdW": 4.04}, {"member": "θ-TaN (Ta site)", "r²SCAN": 4.93, "PBEsol": 4.65, "RPBE": 4.39, "optB86b-vdW": 4.66}, {"member": "NbO-type WN (W site)", "r²SCAN": 3.24, "PBEsol": 3.16, "RPBE": 3.14, "optB86b-vdW": 3.19}, {"member": "tetragonal W₂N (W site)", "note": "Its own record lists a doubt.", "r²SCAN": 0.64, "PBEsol": 0.88, "RPBE": 0.49, "optB86b-vdW": 0.75}], "agreement": {"margin": 0.05, "all methods": {"on_each_member's_sign": {"agree": 26, "disagree": 0}, "on_each_pair's_order": {"agree": 307, "disagree": 11, "too_close_to_tell": 7}}, "PBEsol against r²SCAN": {"on_each_member's_sign": {"agree": 26, "disagree": 0}, "on_each_pair's_order": {"agree": 307, "disagree": 11, "too_close_to_tell": 7}, "mean_difference": 0.175, "mean_absolute_difference_as_percent_of_the_mean_size": 7.3, "mean_absolute_difference_in_changes_between_members_as_percent_of_their_mean_size": 16.6}, "RPBE against r²SCAN": {"on_each_member's_sign": {"agree": 26, "disagree": 0}, "on_each_pair's_order": {"agree": 317, "disagree": 0, "too_close_to_tell": 8}, "mean_difference": -0.266, "mean_absolute_difference_as_percent_of_the_mean_size": 6.7, "mean_absolute_difference_in_changes_between_members_as_percent_of_their_mean_size": 8.2}, "optB86b-vdW against r²SCAN": {"on_each_member's_sign": {"agree": 26, "disagree": 0}, "on_each_pair's_order": {"agree": 310, "disagree": 7, "too_close_to_tell": 8}, "mean_difference": 0.055, "mean_absolute_difference_as_percent_of_the_mean_size": 4.8, "mean_absolute_difference_in_changes_between_members_as_percent_of_their_mean_size": 11.5}}}, {"quantity": "the migration barrier of the guest and a vacancy as a pair, along the easiest direction, in eV"}, {"quantity": "the activation energy at a fixed concentration of vacancies, in eV"}, {"quantity": "the binding energy of the lowest pair of the guest and a vacancy, positive where they attract, in eV"}]}